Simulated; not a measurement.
{"material": "PbSnO₃/CaSnO₃ on PrScO₃(001)", "family": "junctions of perovskite oxides", "design": {"substrate": "PrScO3", "face": "001", "first": "PbSnO3", "second": "CaSnO3"}, "junction": "PbSnO₃/CaSnO₃ on PrScO₃(001)", "structure": "perovskite", "substrate": "PrScO₃", "face": "(001)", "method": {"program": "dft", "version": "0.2.0 for most permittivities and relaxations of superlattices", "settings": "PAW at 520 eV. Each layer is relaxed in r²SCAN as a strained bulk crystal. Its band edges are those of a dielectric-dependent hybrid, which is PBE0 with its share of exact exchange set once to the inverse of the layer's electronic permittivity in r²SCAN. r²SCAN adds the shifts from a finer k-mesh and from spin–orbit coupling. The potentials at the atoms of an r²SCAN superlattice line up the two layers, whose middles are held while the interfaces relax, and the barriers are the mean of its two interfaces'."}, "check_against_measurements": {"summary": "The barrier for holes was compared with five measured junctions (Schafranek et al., 2011; Treske et al., 2015; Baniecki et al., 2017; Kim et al., 2019; Hoffmann et al., 2026), which are too few for a verdict. Two of the five are photoemission values that their authors think 0.3 and 0.4 eV too small, and two more junctions were left out since laboratories disagree. Its mean error was 0.58 eV in a value, more than the measured values' mean size of 0.34 eV, and 0.43 eV in a change between two junctions, which beats predicting no change (0.73 eV) only through one of the five. Two barriers calculated as 1.1 eV were measured as 0.16 and 0.30 eV, and one calculated as −0.54 eV as 0.15 eV. HSE06, which hadn't been chosen beforehand, did better on the same five, with 0.37 eV in a value and 0.16 eV in a change. The barrier for electrons did worse than predicting no change, with a mean error of 1.2 eV on six junctions, whose values were derived from valence offsets and gaps, or from tunnelling fits that their authors call underestimates (Kim et al., 2017 and 2019; Cho et al., 2021). Alloys and the gaps are unchecked.", "properties": {"barrier for holes": {"bar": "missed, with too few cases, an error in a change of 0.43 eV, against a bar of 0.35 and 0.73 for predicting no change, and an error in a value of 0.58 eV, against a bar of 0.17", "least_change_taken_as_resolved": "0.75 eV"}}, "failed": {"barrier for electrons": "an error in a change of 0.83 eV, against a bar of 0.13 and 0.27 for predicting no change"}}, "warnings": "An alloy is one small ordered cell, the interfaces are undoped, and the atoms don't vibrate. Whether a layer could be grown, or would relax its strain, separate or take another structure, is untested. Each bulk layer keeps a centre of inversion, so a ferroelectric is calculated unpolarised. The superlattice's free planes can polarise. In five junctions with a titanate, barring their moves in the plane changed the r²SCAN line-up by up to 0.05 eV. Relaxed in the DFT code's r²SCAN, eleven alloys' lattice constants lay from 0.1% below to 0.8% above the interpolated ones, so an alloy's strains can be out by that much. Two B cations in equal amounts are in rock-salt order, whose gap may be far from a random alloy's. The layers share an AO plane at one interface and a BO₂ plane at the other, and the barriers are the mean of the two. Those planes leave no charge even where the cations' valences differ, so any electron gas is left out.", "definitions": "The barrier for electrons is the second layer's conduction edge less the first's, and that for holes is the first's valence edge less the second's. Of the four methods, the last is the result, and the only one that the check against measurements speaks of. The substrate only sets the lattice in the plane. Strain is positive under tension, against a lattice that in an alloy is interpolated linearly between calculated ones.", "barriers_from_the_first_layer_into_the_second_eV": {"r²SCAN": {"electrons": 0.04, "holes": 0.743}, "HSE06": {"electrons": 0.022, "holes": 0.961}, "dielectric-dependent hybrid": {"electrons": 0.221, "holes": 1.34}, "that hybrid with spin–orbit coupling": {"electrons": 0.256, "holes": 1.327}}, "calculated_alignment": "straddling (type I)", "layers": [{"material": "PbSnO₃", "is_an_ordered_model_of_an_alloy": false, "strains_along_the_cell_vectors_in_the_plane_percent": [-0.89, -0.89], "principal_strains_in_the_plane_percent": [-0.89, -0.89], "strain_along_the_growth_percent": 0.91, "mean_bonds_A": {"Sn–O": 2.063}, "mean_B_O_B_angles_degrees": {"in the plane": 158.8, "across the plane": 161.3}, "electronic_permittivity_r2scan": 5.58, "share_of_exact_exchange": 0.179, "orbitals_of_the_edges_r2scan": {"valence": {"O 2p": 0.786, "Pb 6s": 0.202, "Pb 6p": 0.005}, "conduction": {"O 2s": 0.126, "O 2p": 0.258, "Sn 5s": 0.563, "Pb 6s": 0.046, "Pb 6p": 0.008}}, "gap_eV": {"r²SCAN": 2.218, "HSE06": 2.903, "dielectric-dependent hybrid": 3.047, "that hybrid with spin–orbit coupling": 3.028}, "structure_before_relaxing_A": {"symbols": ["O", "O", "O", "O", "O", "O", "O", "O", "O", "O", "O", "O", "Sn", "Sn", "Sn", "Sn", "Pb", "Pb", "Pb", "Pb"], "cell": [[5.708, 0.0, 0.0], [0.0, 5.708, 0.0], [0.0, 0.0, 8.187581]], "positions": [[1.2843, 1.5697, -0.204701], [4.1383, 1.2843, 0.204701], [1.5697, 4.4237, -0.204701], [4.4237, 4.1383, 0.204701], [0.285384, 0.0, 2.046895], [2.568616, 2.854, 2.046895], [1.2843, 1.5697, 4.298492], [4.1383, 1.2843, 3.88909], [1.5697, 4.4237, 4.298492], [4.4237, 4.1383, 3.88909], [-0.285384, 0.0, 6.140686], [3.139384, 2.854, 6.140686], [0.0, 0.0, 0.0], [2.854, 2.854, 0.0], [0.0, 0.0, 4.093791], [2.854, 2.854, 4.093791], [2.854, 0.0, 2.046895], [0.0, 2.854, 2.046895], [2.854, 0.0, 6.140686], [0.0, 2.854, 6.140686]]}, "structure_after_relaxing_A": {"symbols": ["O", "O", "O", "O", "O", "O", "O", "O", "O", "O", "O", "O", "Sn", "Sn", "Sn", "Sn", "Pb", "Pb", "Pb", "Pb"], "cell": [[5.708, 0.0, 0.0], [0.0, 5.708, 0.0], [0.0, 0.0, 8.217787]], "positions": [[1.217461, 1.633133, 7.981324], [4.071461, 1.220867, 0.236463], [1.636539, 4.487133, 7.981324], [4.490539, 4.074867, 0.236463], [0.335128, 0.040196, 2.054447], [2.518872, 2.894196, 2.054447], [1.217461, 1.633133, 4.345356], [4.071461, 1.220867, 3.872431], [1.636539, 4.487133, 4.345356], [4.490539, 4.074867, 3.872431], [5.372872, -0.040196, 6.16334], [3.189128, 2.813804, 6.16334], [0.0, -0.0, -0.0], [2.854, 2.854, -0.0], [0.0, -0.0, 4.108893], [2.854, 2.854, 4.108893], [2.858887, -0.097074, 2.054447], [-0.004887, 2.756926, 2.054447], [2.849113, 0.097074, 6.16334], [0.004887, 2.951074, 6.16334]]}}, {"material": "CaSnO₃", "is_an_ordered_model_of_an_alloy": false, "strains_along_the_cell_vectors_in_the_plane_percent": [2.06, 2.06], "principal_strains_in_the_plane_percent": [2.06, 2.06], "strain_along_the_growth_percent": -1.43, "mean_bonds_A": {"Sn–O": 2.08}, "mean_B_O_B_angles_degrees": {"in the plane": 148.9, "across the plane": 143.8}, "electronic_permittivity_r2scan": 4.0, "share_of_exact_exchange": 0.25, "orbitals_of_the_edges_r2scan": {"valence": {"O 2p": 0.992, "Sn 4d": 0.006}, "conduction": {"O 2s": 0.233, "O 2p": 0.244, "Sn 5s": 0.38, "Ca 3s": 0.006, "Ca 4s": 0.137}}, "gap_eV": {"r²SCAN": 3.0, "HSE06": 3.886, "dielectric-dependent hybrid": 4.608, "that hybrid with spin–orbit coupling": 4.611}, "structure_before_relaxing_A": {"symbols": ["O", "O", "O", "O", "O", "O", "O", "O", "O", "O", "O", "O", "Sn", "Sn", "Sn", "Sn", "Ca", "Ca", "Ca", "Ca"], "cell": [[5.708, 0.0, 0.0], [0.0, 5.708, 0.0], [0.0, 0.0, 7.813005]], "positions": [[1.2843, 1.5697, -0.195342], [4.1383, 1.2843, 0.195342], [1.5697, 4.4237, -0.195342], [4.4237, 4.1383, 0.195342], [0.285375, 0.0, 1.953251], [2.568625, 2.854, 1.953251], [1.2843, 1.5697, 4.101845], [4.1383, 1.2843, 3.71116], [1.5697, 4.4237, 4.101845], [4.4237, 4.1383, 3.71116], [-0.285375, 0.0, 5.859754], [3.139375, 2.854, 5.859754], [0.0, 0.0, 0.0], [2.854, 2.854, 0.0], [0.0, 0.0, 3.906502], [2.854, 2.854, 3.906502], [2.854, 0.0, 1.953251], [0.0, 2.854, 1.953251], [2.854, 0.0, 5.859754], [0.0, 2.854, 5.859754]]}, "structure_after_relaxing_A": {"symbols": ["O", "O", "O", "O", "O", "O", "O", "O", "O", "O", "O", "O", "Sn", "Sn", "Sn", "Sn", "Ca", "Ca", "Ca", "Ca"], "cell": [[5.708, 0.0, 0.0], [0.0, 5.708, 0.0], [0.0, 0.0, 7.796023]], "positions": [[1.154721, 1.69049, 7.381518], [4.008721, 1.16351, 0.414505], [1.699279, 4.54449, 7.381518], [4.553279, 4.01751, 0.414505], [0.595169, 0.225787, 1.949006], [2.258831, 3.079787, 1.949006], [1.154721, 1.69049, 4.312517], [4.008721, 1.16351, 3.483506], [1.699279, 4.54449, 4.312517], [4.553279, 4.01751, 3.483506], [5.112831, -0.225787, 5.847017], [3.449169, 2.628213, 5.847017], [0.0, 0.0, -0.0], [2.854, 2.854, -0.0], [0.0, 0.0, 3.898011], [2.854, 2.854, 3.898011], [2.915907, -0.272872, 1.949006], [-0.061907, 2.581128, 1.949006], [2.792093, 0.272872, 5.847017], [0.061907, 3.126872, 5.847017]]}}], "superlattice": {"thicknesses_A": {"CaSnO₃": 21.4, "PbSnO₃": 26.7}, "atoms_held": [1, 3, 6, 8, 11, 14, 17, 20, 23, 26, 29, 31, 34, 36, 39, 42, 45, 48, 51, 53, 56, 59, 63, 66, 70, 73, 76, 79, 82, 85, 89, 92, 95, 98, 102, 105, 108, 111, 115, 118], "structure_before_relaxing_A": {"symbols": ["O", "O", "O", "O", "O", "O", "O", "O", "O", "O", "O", "O", "O", "O", "O", "O", "O", "O", "O", "O", "O", "O", "O", "O", "O", "O", "O", "O", "O", "O", "O", "O", "O", "Sn", "Sn", "Sn", "Sn", "Sn", "Sn", "Sn", "Sn", "Sn", "Sn", "Sn", "Ca", "Ca", "Ca", "Ca", "Ca", "Ca", "Ca", "Ca", "Ca", "Ca", "Ca", "O", "O", "O", "O", "O", "O", "O", "O", "O", "O", "O", "O", "O", "O", "O", "O", "O", "O", "O", "O", "O", "O", "O", "O", "O", "O", "O", "O", "O", "O", "O", "O", "O", "O", "O", "O", "O", "O", "O", "Sn", "Sn", "Sn", "Sn", "Sn", "Sn", "Sn", "Sn", "Sn", "Sn", "Sn", "Sn", "Sn", "Pb", "Pb", "Pb", "Pb", "Pb", "Pb", "Pb", "Pb", "Pb", "Pb", "Pb", "Pb", "Pb"], "cell": [[5.708, 0.0, 0.0], [0.0, 5.708, 0.0], [0.0, 0.0, 48.146871]], "positions": [[1.154721, 1.69049, 47.732366], [1.154721, 1.69049, 7.381518], [1.154721, 1.69049, 15.177541], [4.008721, 1.16351, 8.210528], [4.008721, 1.16351, 16.006551], [1.699279, 4.54449, 47.732366], [1.699279, 4.54449, 7.381518], [1.699279, 4.54449, 15.177541], [4.553279, 4.01751, 8.210528], [4.553279, 4.01751, 16.006551], [0.595169, 0.225787, 1.949006], [0.595169, 0.225787, 9.745029], [0.595169, 0.225787, 17.541052], [2.258831, 3.079787, 1.949006], [2.258831, 3.079787, 9.745029], [2.258831, 3.079787, 17.541052], [1.154721, 1.69049, 4.312517], [1.154721, 1.69049, 12.10854], [1.154721, 1.69049, 19.904563], [4.008721, 1.16351, 3.483506], [4.008721, 1.16351, 11.279529], [4.008721, 1.16351, 19.075552], [1.699279, 4.54449, 4.312517], [1.699279, 4.54449, 12.10854], [1.699279, 4.54449, 19.904563], [4.553279, 4.01751, 3.483506], [4.553279, 4.01751, 11.279529], [4.553279, 4.01751, 19.075552], [5.112831, 5.482213, 5.847017], [5.112831, 5.482213, 13.64304], [3.449169, 2.628213, 5.847017], [3.449169, 2.628213, 13.64304], [3.449169, 2.628213, 21.439063], [0.0, 0.0, 0.0], [0.0, 0.0, 7.796023], [0.0, 0.0, 15.592046], [2.854, 2.854, 7.796023], [2.854, 2.854, 15.592046], [0.0, 0.0, 3.898011], [0.0, 0.0, 11.694034], [0.0, 0.0, 19.490057], [2.854, 2.854, 3.898011], [2.854, 2.854, 11.694034], [2.854, 2.854, 19.490057], [2.915907, 5.435128, 1.949006], [2.915907, 5.435128, 9.745029], [2.915907, 5.435128, 17.541052], [5.646093, 2.581128, 1.949006], [5.646093, 2.581128, 9.745029], [5.646093, 2.581128, 17.541052], [2.792093, 0.272872, 5.847017], [2.792093, 0.272872, 13.64304], [0.061907, 3.126872, 5.847017], [0.061907, 3.126872, 13.64304], [0.061907, 3.126872, 21.439063], [1.217461, 1.633133, 23.257047], [1.217461, 1.633133, 31.474834], [1.217461, 1.633133, 39.692621], [4.071461, 1.220867, 23.729973], [4.071461, 1.220867, 31.94776], [4.071461, 1.220867, 40.165547], [4.071461, 1.220867, 0.236463], [1.636539, 4.487133, 23.257047], [1.636539, 4.487133, 31.474834], [1.636539, 4.487133, 39.692621], [4.490539, 4.074867, 23.729973], [4.490539, 4.074867, 31.94776], [4.490539, 4.074867, 40.165547], [4.490539, 4.074867, 0.236463], [0.335128, 0.040196, 25.547957], [0.335128, 0.040196, 33.765744], [0.335128, 0.040196, 41.983531], [2.518872, 2.894196, 25.547957], [2.518872, 2.894196, 33.765744], [2.518872, 2.894196, 41.983531], [1.217461, 1.633133, 27.838866], [1.217461, 1.633133, 36.056653], [1.217461, 1.633133, 44.27444], [4.071461, 1.220867, 27.365941], [4.071461, 1.220867, 35.583728], [4.071461, 1.220867, 43.801515], [1.636539, 4.487133, 27.838866], [1.636539, 4.487133, 36.056653], [1.636539, 4.487133, 44.27444], [4.490539, 4.074867, 27.365941], [4.490539, 4.074867, 35.583728], [4.490539, 4.074867, 43.801515], [5.372872, 5.667804, 21.439063], [5.372872, 5.667804, 29.65685], [5.372872, 5.667804, 37.874637], [5.372872, 5.667804, 46.092424], [3.189128, 2.813804, 29.65685], [3.189128, 2.813804, 37.874637], [3.189128, 2.813804, 46.092424], [0.0, 0.0, 23.49351], [0.0, 0.0, 31.711297], [0.0, 0.0, 39.929084], [2.854, 2.854, 23.49351], [2.854, 2.854, 31.711297], [2.854, 2.854, 39.929084], [2.854, 2.854, 0.0], [0.0, 0.0, 27.602403], [0.0, 0.0, 35.82019], [0.0, 0.0, 44.037977], [2.854, 2.854, 27.602403], [2.854, 2.854, 35.82019], [2.854, 2.854, 44.037977], [2.858887, 5.610926, 25.547957], [2.858887, 5.610926, 33.765744], [2.858887, 5.610926, 41.983531], [5.703113, 2.756926, 25.547957], [5.703113, 2.756926, 33.765744], [5.703113, 2.756926, 41.983531], [2.849113, 0.097074, 21.439063], [2.849113, 0.097074, 29.65685], [2.849113, 0.097074, 37.874637], [2.849113, 0.097074, 46.092424], [0.004887, 2.951074, 29.65685], [0.004887, 2.951074, 37.874637], [0.004887, 2.951074, 46.092424]]}, "structure_after_relaxing_A": {"symbols": ["O", "O", "O", "O", "O", "O", "O", "O", "O", "O", "O", "O", "O", "O", "O", "O", "O", "O", "O", "O", "O", "O", "O", "O", "O", "O", "O", "O", "O", "O", "O", "O", "O", "Sn", "Sn", "Sn", "Sn", "Sn", "Sn", "Sn", "Sn", "Sn", "Sn", "Sn", "Ca", "Ca", "Ca", "Ca", "Ca", "Ca", "Ca", "Ca", "Ca", "Ca", "Ca", "O", "O", "O", "O", "O", "O", "O", "O", "O", "O", "O", "O", "O", "O", "O", "O", "O", "O", "O", "O", "O", "O", "O", "O", "O", "O", "O", "O", "O", "O", "O", "O", "O", "O", "O", "O", "O", "O", "O", "Sn", "Sn", "Sn", "Sn", "Sn", "Sn", "Sn", "Sn", "Sn", "Sn", "Sn", "Sn", "Sn", "Pb", "Pb", "Pb", "Pb", "Pb", "Pb", "Pb", "Pb", "Pb", "Pb", "Pb", "Pb", "Pb"], "cell": [[5.708, 0.0, 0.0], [0.0, 5.708, 0.0], [0.0, 0.0, 48.146871]], "positions": [[1.152062, 1.699836, 47.852745], [1.154721, 1.69049, 7.381518], [1.156443, 1.689307, 15.169046], [4.008721, 1.16351, 8.210528], [4.005729, 1.15998, 16.005143], [1.702064, 4.553804, 47.852728], [1.699279, 4.54449, 7.381518], [1.702234, 4.547978, 15.188441], [4.553279, 4.01751, 8.210528], [4.552959, 4.020086, 16.013765], [0.567375, 0.210536, 1.953086], [0.595169, 0.225787, 9.745029], [0.586647, 0.234777, 17.542168], [2.286829, 3.064513, 1.953101], [2.258831, 3.079787, 9.745029], [2.265352, 3.062876, 17.538791], [1.152565, 1.68967, 4.307243], [1.154721, 1.69049, 12.10854], [1.094623, 1.73749, 19.88198], [4.001861, 1.154067, 3.48062], [4.008721, 1.16351, 11.279529], [4.012755, 1.188616, 19.07719], [1.701522, 4.543649, 4.307251], [1.699279, 4.54449, 12.10854], [1.634024, 4.500704, 19.83567], [4.560267, 4.008071, 3.480586], [4.553279, 4.01751, 11.279529], [4.500069, 4.059719, 19.097715], [5.110509, 5.479085, 5.848122], [5.112831, 5.482213, 13.64304], [3.451549, 2.625134, 5.848139], [3.449169, 2.628213, 13.64304], [3.382121, 2.835825, 21.486381], [0.00489, -0.013234, -0.007268], [0.0, 0.0, 7.796023], [-0.001357, 0.006299, 15.592085], [2.854, 2.854, 7.796023], [2.854503, 2.849785, 15.592057], [-0.006033, -0.002531, 3.900394], [0.0, 0.0, 11.694034], [-0.011048, 0.013841, 19.487369], [2.860146, 2.851468, 3.900404], [2.854, 2.854, 11.694034], [2.832364, 2.832237, 19.499976], [2.898837, 5.439564, 1.937597], [2.915907, 5.435128, 9.745029], [2.911254, 5.421955, 17.529355], [5.663466, 2.585531, 1.937597], [5.646093, 2.581128, 9.745029], [5.645238, 2.606576, 17.568537], [2.78945, 0.271484, 5.844549], [2.792093, 0.272872, 13.64304], [0.064597, 3.125526, 5.844517], [0.061907, 3.126872, 13.64304], [0.041106, 3.117408, 21.518099], [1.164763, 1.682017, 23.155624], [1.217461, 1.633133, 31.474834], [1.219313, 1.633817, 39.687503], [4.063056, 1.224817, 23.811627], [4.071461, 1.220867, 31.94776], [4.076263, 1.228111, 40.168165], [4.048352, 1.202481, 0.37414], [1.579875, 4.439268, 23.178116], [1.636539, 4.487133, 31.474834], [1.634725, 4.487806, 39.687435], [4.494928, 4.072845, 23.772315], [4.490539, 4.074867, 31.94776], [4.485841, 4.082077, 40.16818], [4.513796, 4.056497, 0.374169], [0.358538, 0.026472, 25.546698], [0.335128, 0.040196, 33.765744], [0.340369, 0.039109, 41.982586], [2.497681, 2.883137, 25.543883], [2.518872, 2.894196, 33.765744], [2.513768, 2.893276, 41.982577], [1.237616, 1.61244, 27.871078], [1.217461, 1.633133, 36.056653], [1.238406, 1.619076, 44.290879], [4.080197, 1.230537, 27.357369], [4.071461, 1.220867, 35.583728], [4.106149, 1.262721, 43.762212], [1.619626, 4.471437, 27.855542], [1.636539, 4.487133, 36.056653], [1.615624, 4.473025, 44.291094], [4.465844, 4.099688, 27.346332], [4.490539, 4.074867, 35.583728], [4.455916, 4.116721, 43.762198], [5.292184, 5.510527, 21.490676], [5.371769, 5.674232, 29.65715], [5.372872, 5.667804, 37.874637], [5.346553, 5.702186, 46.095482], [3.191992, 2.819968, 29.655709], [3.189128, 2.813804, 37.874637], [3.215543, 2.847878, 46.095491], [-0.008246, 0.025719, 23.504911], [0.0, 0.0, 31.711297], [0.003195, 0.003171, 39.930104], [2.853703, 2.850151, 23.490543], [2.854, 2.854, 31.711297], [2.850864, 2.857197, 39.930093], [2.849245, 2.840768, -0.007244], [0.00564, 0.004003, 27.603021], [0.0, 0.0, 35.82019], [-0.005518, 0.004489, 44.035522], [2.846756, 2.852685, 27.600068], [2.854, 2.854, 35.82019], [2.859569, 2.858531, 44.035487], [2.890376, 5.61349, 25.58714], [2.858887, 5.610926, 33.765744], [2.87137, 5.623112, 41.97845], [5.680756, 2.793053, 25.530419], [5.703113, 2.756926, 33.765744], [5.690769, 2.769081, 41.978409], [2.812106, 0.092843, 21.4975], [2.845584, 0.089994, 29.658734], [2.849113, 0.097074, 37.874637], [2.822277, 0.067885, 46.072914], [0.009979, 2.941927, 29.661227], [0.004887, 2.951074, 37.874637], [0.031781, 2.921681, 46.072873]]}}, "run_times": ["r²SCAN relaxation of a strained layer in the DFT code, 4 runs (20 atoms): 21 to 67 s each on 16 vCPUs (AMD EPYC, Intel Xeon).", "r²SCAN bands and permittivity of a strained layer in the DFT code, 2 runs (20 atoms): 58 to 63 s each on 16 vCPUs (AMD EPYC).", "r²SCAN, HSE06, dielectric-dependent hybrid and spin–orbit levels of a strained layer in the DFT code, 2 runs (20 atoms): 85 to 181 s each on 16 vCPUs (AMD EPYC).", "r²SCAN relaxation of the superlattice (120 atoms): 260 s on 16 vCPUs (Intel Xeon)."]}